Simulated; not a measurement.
{"material": "amorphous Zr₅₈Pb₃₇Ba₅ oxide", "family": "optical oxide films and glasses", "design": {"base": "Zr", "second": "Ba", "second_percent": 5, "third": "Pb", "third_percent": 37, "fourth": null, "fourth_percent": 0}, "nominal_atomic_percent": {"Ba": 1.94, "O": 61.24, "Pb": 14.34, "Zr": 22.48}, "method": "One cell of this glass, which learned potentials quenched from the melt and DFT then relaxed. One cell's values scatter about the glass's. Springs kept the hot anions from pairing. So fast a quench leaves more disorder than a real glass has, and the composition may really crystallise or unmix. VASP then calculated the cells in r²SCAN+rVV10 at one k-point, without spin. A cell counts as relaxed if no force is over 0.15 eV/Å. A learned potential proposes how the ions follow a strain or a field, and directions in which it slides are pinned. That can leave one cell's modulus a fifth too high. The moduli are Voigt's averages, an upper bound. Neighbours are counted within 1.32 times the cation's usual distance to its three nearest anions, and their means are over the cations. The mean bond length averages each kind of bond's median. The formation energy is from the elements' crystals and molecules, whose runs had their own cutoff and k-meshes, with no correction. The electrons' responses are plain r²SCAN's. The spectrum is of independent electrons on a finer mesh, with the empty bands raised by HSE06's shift. Tauc's line is fitted where α is 30,000 to 200,000 per cm, and no gap is given where it ends well below the cells' lowest transitions. The index is at 633 nm, from ε∞ in a finite field, with that spectrum's dispersion.", "check_against_measurements": {"summary": "Against measurements on dense films and bulk glasses of oxides and oxynitrides, this method's mean error, and its root-mean-square error in a change, were: density 1% low and 5% (45 cases); Young's modulus 18% low and 21% (29 cases); index 1% high and 3% (34 cases); dielectric constant κ 3% low and 37% (76 cases); Tauc gap 13% low and 23% (31 cases, and 1 with no value). Over amorphous materials of all sorts, they were 1% high and 2% for 50 bond lengths, and 1% high and 13% for 53 coordination numbers. No formation energy or thermal conductivity was compared.", "properties": {"density": {"bar": "met", "least_change_taken_as_resolved": "12%"}, "Young's modulus": {"bar": "missed, with an error in a change of 21% (23% among films), against a bar of 11% and 64% for predicting no change", "least_change_taken_as_resolved": "26%"}, "refractive index": {"bar": "missed, with an error in a change of 4.1% among films, against a bar of 3.5% and 19% for predicting no change", "least_change_taken_as_resolved": "7%"}, "dielectric constant κ": {"bar": "missed, with an error in a change of 37% (45% among films), against a bar of 15% and 90% for predicting no change", "least_change_taken_as_resolved": "57%"}, "Tauc gap": {"bar": "missed, with an error in a change of 23%, against a bar of 9% and 39% for predicting no change", "least_change_taken_as_resolved": "26%"}, "mean bond length": {"bar": "missed, with an error in a change of 2.7% among films, against a bar of 2% and 22% for predicting no change", "least_change_taken_as_resolved": "4%"}, "mean coordination number": {"bar": "missed, with an error in a change of 13% (15% among films), against a bar of 10% and 69% for predicting no change", "least_change_taken_as_resolved": "17%"}}}, "known_limit": "In the comparison with measurements, five of nine films with much La or Zr had a calculated κ of 1.6 to 1.8 times the measured one, though two of LaLuO₃ had a third too little. So a rise in κ that comes from adding either may not be real.", "atoms_in_the_cell": {"Ba": 2, "O": 60, "Pb": 14, "Zr": 22}, "density_g_per_cm3": 6.778, "youngs_modulus_gpa": 69.676, "mean_coordination": 5.658, "mean_bond_length_angstrom": 2.269, "formation_energy_ev_per_atom": -2.934, "static_dielectric_constant": 27.545, "refractive_index": 2.301, "tauc_gap_ev": 3.352, "bulk_modulus_gpa": 68.401, "shear_modulus_gpa": 26.189, "electronic_dielectric_constant": 4.994, "hse06_gap_between_levels_at_gamma_ev": 3.427, "failures": [], "structure_from_the_learned_potential": {"cubic_cell_side_angstrom": 11.485, "positions_angstrom": {"Ba": [[7.217, 6.7, 6.034], [8.139, 4.018, 2.827]], "O": [[2.894, 8.686, 4.917], [10.753, 8.221, 9.456], [4.516, 1.252, 2.02], [10.005, 7.31, 6.635], [7.927, 4.805, 11.23], [5.454, 3.68, 1.184], [10.156, 1.418, 10.838], [1.122, 6.67, 0.117], [11.443, 1.272, 1.763], [10.549, 3.19, 8.753], [2.998, 10.743, 2.838], [10.079, 3.937, 1.18], [6.615, 2.203, 7.219], [10.363, 11.186, 4.897], [2.989, 4.637, 0.068], [5.628, 9.112, 5.846], [8.412, 8.918, 4.953], [4.579, 3.921, 7.023], [8.052, 2.73, 9.558], [0.692, 9.432, 6.751], [6.135, 10.683, 0.781], [3.361, 6.228, 6.696], [8.287, 7.572, 9.105], [0.51, 1.686, 6.948], [3.113, 9.01, 7.896], [0.979, 0.02, 9.288], [1.427, 4.068, 5.605], [7.695, 4.118, 5.778], [0.147, 10.548, 0.261], [2.363, 2.813, 2.336], [5.623, 6.869, 8.362], [7.102, 7.275, 2.965], [4.341, 0.106, 4.943], [9.341, 1.813, 6.438], [4.741, 8.601, 2.419], [2.343, 3.865, 8.737], [10.62, 5.364, 10.387], [9.171, 10.04, 7.435], [2.873, 6.416, 9.58], [9.435, 6.037, 3.933], [6.788, 1.956, 3.887], [3.178, 5.848, 3.629], [10.703, 3.167, 3.888], [5.5, 4.957, 4.651], [7.57, 1.897, 0.967], [8.632, 9.034, 1.64], [4.905, 2.197, 10.474], [10.395, 4.438, 6.51], [5.626, 4.709, 9.776], [0.565, 5.712, 8.306], [2.66, 1.083, 0.071], [6.467, 10.507, 3.371], [8.414, 5.24, 8.387], [0.434, 5.279, 2.771], [6.374, 7.535, 11.387], [10.86, 8.6, 3.943], [3.981, 2.809, 4.748], [0.944, 6.716, 5.217], [1.318, 0.944, 4.397], [0.695, 3.211, 11.284]], "Pb": [[1.657, 7.366, 3.138], [4.574, 1.925, 8.262], [3.444, 6.851, 0.166], [9.484, 0.141, 1.061], [5.269, 9.111, 8.085], [10.547, 6.322, 0.932], [3.758, 10.594, 0.714], [7.324, 10.853, 5.547], [2.047, 11.213, 7.253], [5.206, 5.858, 2.61], [1.109, 9.081, 10.2], [10.22, 0.725, 8.383], [0.578, 10.642, 2.982], [8.944, 9.513, 9.618]], "Zr": [[4.161, 5.374, 8.444], [10.119, 6.469, 8.414], [9.726, 3.476, 10.643], [6.395, 0.758, 2.236], [7.034, 6.234, 9.953], [0.673, 3.726, 7.475], [0.725, 0.94, 11.122], [1.305, 5.037, 10.253], [8.505, 3.353, 7.48], [6.019, 3.047, 5.447], [3.174, 1.255, 3.724], [10.94, 1.568, 5.189], [11.085, 5.257, 4.776], [10.296, 9.244, 5.934], [9.031, 7.98, 3.319], [2.109, 7.883, 6.502], [0.357, 3.283, 2.073], [3.355, 4.731, 5.243], [6.586, 3.165, 11.02], [3.646, 2.836, 0.681], [4.515, 9.724, 4.176], [6.592, 8.787, 1.51]]}}, "structure_relaxed_by_dft": {"cubic_cell_side_angstrom": 11.46, "positions_angstrom": {"Ba": [[7.19, 6.688, 6.014], [8.11, 4.01, 2.825]], "O": [[2.899, 8.672, 4.908], [10.738, 8.199, 9.404], [4.501, 1.249, 2.016], [10.001, 7.263, 6.587], [7.907, 4.787, 11.198], [5.452, 3.656, 1.196], [10.134, 1.407, 10.813], [1.106, 6.689, 0.098], [11.404, 1.277, 1.787], [10.533, 3.16, 8.738], [2.996, 10.721, 2.837], [10.053, 3.94, 1.177], [6.584, 2.177, 7.208], [10.31, 11.15, 4.87], [2.978, 4.651, 0.092], [5.621, 9.094, 5.855], [8.391, 8.9, 4.943], [4.553, 3.893, 7.018], [8.033, 2.699, 9.536], [0.687, 9.404, 6.739], [6.121, 10.68, 0.758], [3.387, 6.223, 6.666], [8.276, 7.551, 9.066], [0.505, 1.666, 6.927], [3.115, 8.997, 7.893], [1.007, 0.051, 9.265], [1.42, 4.051, 5.599], [7.674, 4.093, 5.763], [0.172, 10.526, 0.282], [2.357, 2.823, 2.352], [5.617, 6.86, 8.352], [7.073, 7.28, 2.976], [4.341, 0.118, 4.95], [9.315, 1.79, 6.426], [4.727, 8.584, 2.414], [2.34, 3.841, 8.734], [10.592, 5.354, 10.355], [9.113, 10.014, 7.393], [2.865, 6.409, 9.554], [9.382, 6.015, 3.94], [6.782, 1.938, 3.886], [3.16, 5.818, 3.566], [10.672, 3.179, 3.892], [5.475, 4.949, 4.647], [7.567, 1.905, 0.961], [8.618, 9.011, 1.628], [4.876, 2.194, 10.453], [10.369, 4.429, 6.519], [5.612, 4.687, 9.744], [0.578, 5.693, 8.284], [2.649, 1.087, 0.111], [6.462, 10.485, 3.345], [8.392, 5.216, 8.374], [0.411, 5.289, 2.769], [6.37, 7.527, 11.364], [10.844, 8.543, 3.94], [3.965, 2.812, 4.734], [0.978, 6.683, 5.213], [1.315, 0.927, 4.408], [0.696, 3.208, 11.271]], "Pb": [[1.645, 7.375, 3.122], [4.517, 1.903, 8.243], [3.445, 6.87, 0.176], [9.455, 0.109, 1.046], [5.272, 9.115, 8.092], [10.51, 6.318, 0.943], [3.751, 10.564, 0.706], [7.361, 10.883, 5.563], [2.062, 11.205, 7.19], [5.201, 5.851, 2.579], [1.134, 9.034, 10.166], [10.216, 0.706, 8.374], [0.582, 10.609, 2.941], [8.923, 9.501, 9.595]], "Zr": [[4.152, 5.365, 8.417], [10.098, 6.44, 8.384], [9.701, 3.465, 10.622], [6.388, 0.773, 2.222], [7.017, 6.224, 9.924], [0.68, 3.702, 7.462], [0.73, 0.941, 11.087], [1.305, 5.034, 10.236], [8.475, 3.323, 7.465], [5.988, 3.027, 5.443], [3.163, 1.253, 3.717], [10.911, 1.557, 5.164], [11.039, 5.264, 4.785], [10.276, 9.208, 5.913], [8.999, 7.958, 3.309], [2.115, 7.865, 6.499], [0.351, 3.285, 2.081], [3.337, 4.736, 5.202], [6.57, 3.151, 10.981], [3.636, 2.842, 0.694], [4.531, 9.707, 4.187], [6.577, 8.797, 1.503]]}}, "run_times": ["melt and quench on the learned potential PET-MAD-S 1.6 (with VASP's single points, to correct its pressure), 6 runs (98 atoms): 7,021 to 8,003 s each on 4 vCPUs (Intel Xeon).", "r²SCAN+rVV10 relaxation in VASP, 6 runs (98 atoms): 350 to 2,526 s each on 16 vCPUs (AMD EPYC, Intel Xeon).", "r²SCAN response to a field in VASP, 4 runs (98 atoms): 1,719 to 8,062 s each on 16 vCPUs (AMD EPYC, Intel Xeon).", "r²SCAN response to a field in VASP (again, by damped steps, as the Born charges had missed their sum rule), 3 runs (98 atoms): 2,583 to 5,744 s each on 16 vCPUs (AMD EPYC, Intel Xeon).", "r²SCAN+rVV10 force constants in VASP, 4 runs (98 atoms): 762 to 1,137 s each on 16 vCPUs (AMD EPYC).", "r²SCAN+rVV10 elastic constants in VASP, 6 runs (98 atoms): 1,183 to 2,705 s each on 16 vCPUs (AMD EPYC, Intel Xeon).", "HSE06 levels in VASP, 4 runs (98 atoms): 408 to 468 s each on 16 vCPUs (AMD EPYC, Intel Xeon).", "r²SCAN optical spectrum in VASP, 4 runs (98 atoms): 883 to 1,866 s each on 16 vCPUs (AMD EPYC, Intel Xeon).", "r²SCAN response to a field in VASP (again, by damped steps, as the Born charges had missed their sum rule), with no result: 5,005 s on 16 vCPUs (AMD EPYC)."]}